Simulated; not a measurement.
{"formula": "Sn2SbTe", "space_group": "R-3m", "property": "orbital make-up of the electronic states", "method": {"name": "r²SCAN+rVV10, with Löwdin's projections of the states", "program": "our DFT code", "known_error": "In our tests on 61 crystals, our DFT code and VASP agreed within 0.05 eV on a centre and 1 point on a share nine times in ten, but another choice of orbitals often changes a share by 10 to 60% of itself, and typically moves a centre by 0.1 eV, or by 0.3 for an early metal's d and 0.7 for a metal's p."}, "notes": ["Our DFT code projects the states on free atoms' orbitals, made orthogonal by Löwdin's method, and our own script averages over energy, so counts and shares are approximate.", "A shell's centre is the mean energy of the middle 80% of its filled states, over all its element's atoms, and its marks are the means around their 10% and 90% points. Its count includes its share of the bonds, so a formally empty shell has one too.", "Energies are from the Fermi level, and states are counted down to −17 eV. A shell may have gaps between its marks, so its centre is a mean and needn't be a level. Weight in a distant band can pull a mark far out, and the centre too.", "Densities of states are of both spins, and are converged to about 5%, except beside narrow peaks and in dips. Those at the Fermi level are averaged over about 0.1 eV, so beside a steep edge they take in its tail.", "The rest of the states lies in shells that aren't named, such as most elements' outer s, or in no orbital, as between the atoms.", "These states are calculated without spin–orbit coupling, which would split Sb 5p, Sn 5p and Te 5p."], "values": {"filled_shells": {"Sn 5s": {"electrons_per_atom": 1.7, "centre_eV": -6.58, "lower_mark_eV": -10.1, "upper_mark_eV": -1.4}, "Sn 5p": {"electrons_per_atom": 2.2, "centre_eV": null, "lower_mark_eV": null, "upper_mark_eV": -0.8}, "Sb 5s": {"electrons_per_atom": 1.6, "centre_eV": -9.22, "lower_mark_eV": -10.9, "upper_mark_eV": -4.6}, "Sb 5p": {"electrons_per_atom": 3.4, "centre_eV": -2.89, "lower_mark_eV": -7.3, "upper_mark_eV": -0.6}, "Te 5s": {"electrons_per_atom": 1.8, "centre_eV": -11.45, "lower_mark_eV": -12.4, "upper_mark_eV": -6.8}, "Te 5p": {"electrons_per_atom": 4.2, "centre_eV": -3.02, "lower_mark_eV": -6.4, "upper_mark_eV": -0.9}}, "states_at_the_fermi_level_per_eV_per_atom": 0.56, "mean_states_per_eV_per_atom_in_ranges_from_the_fermi_level": {"−1.5 to 0 eV": 0.52, "−0.3 to 0 eV": 0.57, "0 to 0.3 eV": 0.48, "0 to 1.5 eV": 0.32}, "shares_at_the_fermi_level_percent": {"Sb 5p": 28, "Te 5p": 26, "Sn 5p": 22, "Sn 5s": 19, "Sb 5s": 1, "Te 5s": 1, "the rest": 3}, "states_at_the_fermi_level_per_eV_per_atom_of_its_element": {"Sn 5s": 0.21, "Sn 5p": 0.25, "Sb 5s": 0.021, "Sb 5p": 0.64, "Te 5s": 0.021, "Te 5p": 0.58}}, "structure": {"cell": {"a": 4.348, "c": 21.766}, "sites": [["Sn", "6c", 0, 0, 0.2544], ["Sb", "3a", 0, 0, 0], ["Te", "3b", 0, 0, 0.5]], "relaxed_in": "r²SCAN+rVV10", "starting_structure": "a calculated one from the Alexandria database"}, "ground_state": {"method": "r²SCAN+rVV10", "program": "our DFT code", "energy_above_hull_meV_per_atom": 34, "magnetic_order": "none"}, "notes_on_the_results": {"notes": ["Part of Sn 5p lies far down, among the s bands, which pull its lower mark down to −10.2 eV, and can pull its centre too, which comes out at −3.61 eV, so neither is given as a value.", "Within 1.5 eV of the Fermi level the density of states, per eV and atom and averaged over about 0.1 eV, is highest (0.69) at the upper end of that range. Within 1.5 eV of the Fermi level it is lowest (0.054) at +0.85 eV."]}, "run_times": {"this_property": ["Our DFT code, r²SCAN+rVV10 single point with density of states (4 atoms, 10×10×10 k-mesh, 18×18×18 k-mesh for the density of states): 9 s on 16 vCPUs (AMD EPYC)."]}}